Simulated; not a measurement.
{"formula": "C7H12NO5P", "space_group": "P-1", "property": "refractive index and optical absorption", "method": {"name": "r²SCAN+rVV10 by independent particles, moved to HSE06's gap, without excitons, local fields, phonons or spin–orbit coupling", "program": "dft", "known_error": "In our tests on three crystals of molecules or rare-gas atoms the refractive index was 6 to 9% too high, partly because their relaxed cells are denser than the measured ones."}, "notes": ["Local fields, which are strong in a molecule or a molecular ion, would lower the index most along its bonds, and can halve the birefringence, though they hardly changed a carbonate's.", "The onsets rest on HSE06's gap, which is too narrow in such crystals, and leave out excitons, which lower a real edge and so take back much of that error, or reverse it. In our two tests, that gap lay 0.3 and 0.4 eV above the measured edge of absorption.", "Coordinates of k are in the reciprocal axes of the conventional cell.", "The remaining notes are on the crystal's structure and ground state.", "In a crystal of molecules, the gap in r²SCAN+rVV10 was typically 35 to 45% narrower than by G₀W₀ in our tests."], "caution": "The crystal's structure or ground state is in some doubt; see the notes after the results.", "structure": {"cell": {"a": 5.094, "b": 9.493, "c": 10.241, "alpha": 111.34, "beta": 103.41, "gamma": 88.11}, "sites": [["C", "2i", 0.0269, 0.2246, 0.4387], ["C", "2i", 0.0699, 0.7057, 0.3274], ["C", "2i", 0.1206, 0.8004, 0.4722], ["C", "2i", 0.1293, 0.4119, 0.7241], ["C", "2i", 0.223, 0.3426, 0.4912], ["C", "2i", 0.2738, 0.4377, 0.6356], ["C", "2i", 0.3805, 0.8451, 0.2737], ["H", "2i", 0.0134, 0.8499, 0.6734], ["H", "2i", 0.1209, 0.9005, 0.9141], ["H", "2i", 0.0211, 0.5652, 0.9029], ["H", "2i", 0.2265, 0.4346, 0.9382], ["H", "2i", 0.2732, 0.8925, 0.5157], ["H", "2i", 0.2734, 0.9494, 0.3033], ["H", "2i", 0.337, 0.3588, 0.4204], ["H", "2i", 0.3505, 0.5794, 0.9048], ["H", "2i", 0.461, 0.8335, 0.1812], ["H", "2i", 0.4261, 0.5306, 0.6812], ["H", "2i", 0.4596, 0.9331, 0.8531], ["H", "2i", 0.5452, 0.8454, 0.3638], ["P", "2i", 0.2344, 0.1834, 0.0462], ["O", "2i", -0.0567, 0.1937, 0.0768], ["O", "2i", 0.1967, 0.7164, 0.2287], ["O", "2i", 0.2383, 0.0519, 0.9075], ["O", "2i", 0.3046, 0.3394, 0.0515], ["O", "2i", 0.4214, 0.1523, 0.178], ["N", "2i", 0.1858, 0.5041, 0.8771]], "relaxed_in": "r²SCAN+rVV10", "starting_structure": "a measured one from the Crystallography Open Database"}, "values": {"refractive_index_at_long_wavelengths": 1.68, "electronic_permittivity": 2.81, "refractive_index_at_589_nm": 1.71, "refractive_index_at_589_nm_by_polarisation": {"at 47° from b": 1.54, "at 58° from c": 1.76, "at 40° from c": 1.81}, "birefringence_at_long_wavelengths": 0.243, "birefringence_at_589_nm": 0.272, "abbe_number": 31, "onset_of_direct_absorption_at_1_per_μm_eV": 5.0, "onset_above_band_gap_eV": 0.06, "onset_of_direct_absorption_at_10_per_μm_eV": 5.1, "direct_absorption_at_589_nm_per_μm": 0, "efficiency_of_an_ideal_solar_cell_0.5_μm_thick_by_direct_absorption_percent": 0.0}, "ground_state": {"method": "r²SCAN+rVV10", "program": "dft", "energy_above_hull_meV_per_atom": 138, "magnetic_order": "none"}, "notes_on_the_results": {"notes": ["Every transition is moved up by 0.80 eV, which makes the least direct gap 5.00 eV, as in HSE06. The band gap in HSE06 is 4.95 eV, and without phonons nothing is absorbed between the two.", "The transition across r²SCAN+rVV10's least direct gap, at the zone-boundary point k = (0.5, 0, −0.5), is forbidden or nearly so: its Kane energy 2|p|²/m is under 0.01 eV. The first transition at that point whose mean Kane energy is 1 eV or more lies 0.11 eV higher. But absorption is strong just above that gap, so the transition across the least direct gap doesn't describe the edge.", "Some polarisation reaches 1 per μm at 5.00 eV, and at 5.21 eV all of them do, a spread of 0.21 eV. The first polarisation lies at 43° from a and the last at 36° from b, 86° apart.", "Up to 12 eV, the mean ε₂, smoothed by 0.1 eV, has peaks of 2.4 at 5.3 eV, 3.7 at 5.8 eV, 2.2 at 6.7 eV and 0.65 at 7.7 eV.", "The remaining notes are on the crystal's structure and ground state.", "The crystal's relaxation moved far from the starting structure.", "Its volume ends 8% smaller and its cell's a ends 10% shorter than in the measured structure from which it began. The calculation leaves out thermal and zero-point expansion."]}, "run_times": {"this_property": ["HSE06 single point with band energies (52 atoms, 16 k-points, bands at 6 k-points): 53 s on 16 vCPUs (Intel Xeon).", "r²SCAN+rVV10 single point with independent-particle optics (52 atoms, 48 k-points, 196 bands, k·p interpolation between the k-points): 22 s on 16 vCPUs (AMD EPYC).", "r²SCAN+rVV10 single point with independent-particle optics (52 atoms, 48 k-points, 1 k-point for the optics, 75 empty bands): 51 s on 16 vCPUs (Intel Xeon).", "Together these used 34 vCPU-minutes."]}}